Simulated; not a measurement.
{"material": "amorphous Ca₀.₇Ti₀.₃O₁.₃ on GaN", "family": "amorphous insulators on GaN and silicon carbide", "design": {"channel": "GaN", "host": "Ca", "guest": "Ti", "share": 0.3, "nitrogen": 0}, "what": "one periodic stack of amorphous Ca₀.₇Ti₀.₃O₁.₃ and GaN(0001), with two interfaces", "formula": "Ca35Ga120Ti15H18N120O74", "method": "Quenched from the melt with the learned potential PET-MAD, and partly relaxed in r²SCAN with the channel's inner planes held. The barriers use this stack's line-up, HSE06 edges for the channel, and dielectric-dependent PBE0 edges for the vibrating glass. The channel is two mirrored halves, whose backs are capped with hydrogen and face each other across a gap.", "check_against_measurements": {"summary": "Barriers for holes were compared with 18 photoemission values from three groups, mostly of simple oxides on GaN. A change of insulator within one group's values was 0.63 eV off, against 1.03 eV for predicting no change, but among the metal oxides alone it was hardly better than predicting no change. Barriers for electrons failed the same check (1.6 eV off, no better than no change), and oxynitrides, the interface's own dipole and the other properties are unchecked.", "properties": {"barrier for holes": {"bar": "missed, with an error in a change of 0.63 eV, where 0.5 was allowed and predicting no change gives 1.03", "least_change_taken_as_resolved": "0.65 eV"}}, "failed": {"barrier for electrons": "an error in a change of 1.63 eV, against a bar of 0.50 and 1.60 for predicting no change"}}, "known_limit": "Against 12 measured cases on GaN and SiC, ten of this method's conduction edges were within about 0.8 eV, as often high as low. MgO's was about 3 eV too low, and that of an oxide of Al and Ti 1.5 eV too high. So a change in the barrier for electrons between insulators was no better than predicting none.", "caveats": ["By our own rule, a cell is partly crystallised if its cations' strongest Bragg peak is over half a perfect crystal's. Glassy ones have 0.15 to 0.4 of it, and some lie between.", "The hybrid's gaps of these glasses can miss those of real films by about 2 eV either way. Silica's is 9.9 eV against a measured 8.9 (Afanas'ev and Stesmans, 2000), and MgO's barriers on GaN are 2.3 eV for holes and 0.1 for electrons, against a measured 1.2 and 2.8 (Supardan and colleagues, 2019)."], "quench_ps": 13.8, "partly_crystallised": false, "strongest_bragg_peak_of_the_cations": 0.201, "barriers_ev": {"electrons": 1.809, "holes": 0.798}, "r2scan_gap_at_one_k_point_ev": 1.902, "largest_force_left_ev_angstrom": 0.213, "structure_from_learned_potential": {"lattice_angstrom": [[9.567, 5.524, 0.0], [-9.567, 5.524, 0.0], [0.0, 0.0, 50.041]], "sites_fractional": [["Ga", 0.002, 0.4976, 0.5604], ["Ga", 0.1535, 0.8232, 0.5628], ["Ga", 0.997, 0.9986, 0.5616], ["Ga", 0.1694, 0.3347, 0.5621], ["Ga", 0.3311, 0.6732, 0.5636], ["Ga", 0.3316, 0.1643, 0.5654], ["Ga", 0.5084, 0.5042, 0.5623], ["Ga", 0.6689, 0.8386, 0.5635], ["Ga", 0.4977, 0.9997, 0.5533], ["Ga", 0.6619, 0.3332, 0.5614], ["Ga", 0.8337, 0.6671, 0.5491], ["Ga", 0.8349, 0.1712, 0.5613], ["N", 0.165, 0.6655, 0.5479], ["N", 0.3258, 0.9945, 0.5494], ["N", 0.1679, 0.1652, 0.5494], ["N", 0.3389, 0.5068, 0.5501], ["N", 0.501, 0.8333, 0.548], ["N", 0.4958, 0.3309, 0.549], ["N", 0.6677, 0.6729, 0.5469], ["N", 0.8317, 0.0031, 0.5484], ["N", 0.6653, 0.169, 0.5474], ["N", 0.8315, 0.4965, 0.5473], ["N", 0.0002, 0.8364, 0.5456], ["N", 0.0026, 0.3322, 0.5474], ["Ga", 0.1672, 0.6669, 0.5093], ["Ga", 0.3299, 0.9999, 0.5091], ["Ga", 0.1673, 0.167, 0.5101], ["Ga", 0.3336, 0.5009, 0.5103], ["Ga", 0.4999, 0.8308, 0.5086], ["Ga", 0.4984, 0.3325, 0.5098], ["Ga", 0.6629, 0.6674, 0.5078], ["Ga", 0.8331, 0.0001, 0.5096], ["Ga", 0.6686, 0.1683, 0.5081], ["Ga", 0.8335, 0.4962, 0.5076], ["Ga", 0.0035, 0.8374, 0.5072], ["Ga", 0.0011, 0.3326, 0.5089], ["N", 0.0, 0.5, 0.496], ["N", 0.1667, 0.8333, 0.496], ["N", 0.0, 0.0, 0.496], ["N", 0.1667, 0.3333, 0.496], ["N", 0.3333, 0.6667, 0.496], ["N", 0.3333, 0.1667, 0.496], ["N", 0.5, 0.5, 0.496], ["N", 0.6667, 0.8333, 0.496], ["N", 0.5, 0.0, 0.496], ["N", 0.6667, 0.3333, 0.496], ["N", 0.8333, 0.6667, 0.496], ["N", 0.8333, 0.1667, 0.496], ["Ga", 0.0, 0.5, 0.4569], ["Ga", 0.1667, 0.8333, 0.4569], ["Ga", 0.0, 0.0, 0.4569], ["Ga", 0.1667, 0.3333, 0.4569], ["Ga", 0.3333, 0.6667, 0.4569], ["Ga", 0.3333, 0.1667, 0.4569], ["Ga", 0.5, 0.5, 0.4569], ["Ga", 0.6667, 0.8333, 0.4569], ["Ga", 0.5, 0.0, 0.4569], ["Ga", 0.6667, 0.3333, 0.4569], ["Ga", 0.8333, 0.6667, 0.4569], ["Ga", 0.8333, 0.1667, 0.4569], ["N", 0.1667, 0.6667, 0.4441], ["N", 0.3333, 1.0, 0.4441], ["N", 0.1667, 0.1667, 0.4441], ["N", 0.3333, 0.5, 0.4441], ["N", 0.5, 0.8333, 0.4441], ["N", 0.5, 0.3333, 0.4441], ["N", 0.6667, 0.6667, 0.4441], ["N", 0.8333, 1.0, 0.4441], ["N", 0.6667, 0.1667, 0.4441], ["N", 0.8333, 0.5, 0.4441], ["N", 0.0, 0.8333, 0.4441], ["N", 1.0, 0.3333, 0.4441], ["Ga", 0.1667, 0.6667, 0.405], ["Ga", 0.3333, 1.0, 0.405], ["Ga", 0.1667, 0.1667, 0.405], ["Ga", 0.3333, 0.5, 0.405], ["Ga", 0.5, 0.8333, 0.405], ["Ga", 0.5, 0.3333, 0.405], ["Ga", 0.6667, 0.6667, 0.405], ["Ga", 0.8333, 1.0, 0.405], ["Ga", 0.6667, 0.1667, 0.405], ["Ga", 0.8333, 0.5, 0.405], ["Ga", 0.0, 0.8333, 0.405], ["Ga", 1.0, 0.3333, 0.405], ["N", 0.0, 0.5, 0.3922], ["N", 0.1667, 0.8333, 0.3922], ["N", 0.0, 0.0, 0.3922], ["N", 0.1667, 0.3333, 0.3922], ["N", 0.3333, 0.6667, 0.3922], ["N", 0.3333, 0.1667, 0.3922], ["N", 0.5, 0.5, 0.3922], ["N", 0.6667, 0.8333, 0.3922], ["N", 0.5, 0.0, 0.3922], ["N", 0.6667, 0.3333, 0.3922], ["N", 0.8333, 0.6667, 0.3922], ["N", 0.8333, 0.1667, 0.3922], ["Ga", 0.0, 0.5, 0.3531], ["Ga", 0.1667, 0.8333, 0.3531], ["Ga", 0.0, 0.0, 0.3531], ["Ga", 0.1667, 0.3333, 0.3531], ["Ga", 0.3333, 0.6667, 0.3531], ["Ga", 0.3333, 0.1667, 0.3531], ["Ga", 0.5, 0.5, 0.3531], ["Ga", 0.6667, 0.8333, 0.3531], ["Ga", 0.5, 0.0, 0.3531], ["Ga", 0.6667, 0.3333, 0.3531], ["Ga", 0.8333, 0.6667, 0.3531], ["Ga", 0.8333, 0.1667, 0.3531], ["N", 0.1667, 0.6667, 0.3403], ["N", 0.3333, 1.0, 0.3403], ["N", 0.1667, 0.1667, 0.3403], ["N", 0.3333, 0.5, 0.3403], ["N", 0.5, 0.8333, 0.3403], ["N", 0.5, 0.3333, 0.3403], ["N", 0.6667, 0.6667, 0.3403], ["N", 0.8333, 1.0, 0.3403], ["N", 0.6667, 0.1667, 0.3403], ["N", 0.8333, 0.5, 0.3403], ["N", 0.0, 0.8333, 0.3403], ["N", 1.0, 0.3333, 0.3403], ["H", 0.3333, 1.0, 0.3199], ["H", 0.1667, 0.1667, 0.3199], ["H", 0.3333, 0.5, 0.3199], ["H", 0.5, 0.8333, 0.3199], ["H", 0.6667, 0.6667, 0.3199], ["H", 0.6667, 0.1667, 0.3199], ["H", 0.8333, 0.5, 0.3199], ["H", 0.0, 0.8333, 0.3199], ["H", 1.0, 0.3333, 0.3199], ["Ga", 0.0006, 0.5034, 0.0088], ["Ga", 0.1703, 0.8368, 0.0013], ["Ga", 0.0029, 0.0048, 0.001], ["Ga", 0.1667, 0.3381, 0.9963], ["Ga", 0.3373, 0.6673, 0.9986], ["Ga", 0.3319, 0.1683, 0.9971], ["Ga", 0.5004, 0.4972, 0.9983], ["Ga", 0.6646, 0.8289, 0.0002], ["Ga", 0.5018, 0.0029, 0.0021], ["Ga", 0.6711, 0.3376, 0.9974], ["Ga", 0.8365, 0.6708, 0.9998], ["Ga", 0.829, 0.1643, 0.0017], ["N", 0.171, 0.6686, 0.0132], ["N", 0.334, 0.0038, 0.0133], ["N", 0.1682, 0.1738, 0.0119], ["N", 0.3329, 0.5007, 0.0117], ["N", 0.5002, 0.833, 0.013], ["N", 0.502, 0.3313, 0.0117], ["N", 0.667, 0.6648, 0.0128], ["N", 0.8324, 0.9988, 0.0133], ["N", 0.6672, 0.171, 0.0132], ["N", 0.8328, 0.502, 0.0137], ["N", 0.0043, 0.8381, 0.0131], ["N", 0.9989, 0.3336, 0.0127], ["Ga", 0.1702, 0.6694, 0.0529], ["Ga", 0.3337, 0.002, 0.0519], ["Ga", 0.1681, 0.1683, 0.051], ["Ga", 0.3335, 0.4997, 0.0508], ["Ga", 0.5003, 0.833, 0.0519], ["Ga", 0.4999, 0.3326, 0.0507], ["Ga", 0.6659, 0.6659, 0.0515], ["Ga", 0.833, 0.999, 0.0521], ["Ga", 0.6666, 0.1681, 0.052], ["Ga", 0.8301, 0.4996, 0.0528], ["Ga", 0.0003, 0.834, 0.0519], ["Ga", 0.0008, 0.331, 0.0525], ["N", 0.0, 0.5, 0.0647], ["N", 0.1667, 0.8333, 0.0647], ["N", 0.0, 0.0, 0.0647], ["N", 0.1667, 0.3333, 0.0647], ["N", 0.3333, 0.6667, 0.0647], ["N", 0.3333, 0.1667, 0.0647], ["N", 0.5, 0.5, 0.0647], ["N", 0.6667, 0.8333, 0.0647], ["N", 0.5, 0.0, 0.0647], ["N", 0.6667, 0.3333, 0.0647], ["N", 0.8333, 0.6667, 0.0647], ["N", 0.8333, 0.1667, 0.0647], ["Ga", 0.0, 0.5, 0.1038], ["Ga", 0.1667, 0.8333, 0.1038], ["Ga", 0.0, 0.0, 0.1038], ["Ga", 0.1667, 0.3333, 0.1038], ["Ga", 0.3333, 0.6667, 0.1038], ["Ga", 0.3333, 0.1667, 0.1038], ["Ga", 0.5, 0.5, 0.1038], ["Ga", 0.6667, 0.8333, 0.1038], ["Ga", 0.5, 0.0, 0.1038], ["Ga", 0.6667, 0.3333, 0.1038], ["Ga", 0.8333, 0.6667, 0.1038], ["Ga", 0.8333, 0.1667, 0.1038], ["N", 0.1667, 0.6667, 0.1166], ["N", 0.3333, 1.0, 0.1166], ["N", 0.1667, 0.1667, 0.1166], ["N", 0.3333, 0.5, 0.1166], ["N", 0.5, 0.8333, 0.1166], ["N", 0.5, 0.3333, 0.1166], ["N", 0.6667, 0.6667, 0.1166], ["N", 0.8333, 1.0, 0.1166], ["N", 0.6667, 0.1667, 0.1166], ["N", 0.8333, 0.5, 0.1166], ["N", 0.0, 0.8333, 0.1166], ["N", 1.0, 0.3333, 0.1166], ["Ga", 0.1667, 0.6667, 0.1557], ["Ga", 0.3333, 1.0, 0.1557], ["Ga", 0.1667, 0.1667, 0.1557], ["Ga", 0.3333, 0.5, 0.1557], ["Ga", 0.5, 0.8333, 0.1557], ["Ga", 0.5, 0.3333, 0.1557], ["Ga", 0.6667, 0.6667, 0.1557], ["Ga", 0.8333, 1.0, 0.1557], ["Ga", 0.6667, 0.1667, 0.1557], ["Ga", 0.8333, 0.5, 0.1557], ["Ga", 0.0, 0.8333, 0.1557], ["Ga", 1.0, 0.3333, 0.1557], ["N", 0.0, 0.5, 0.1685], ["N", 0.1667, 0.8333, 0.1685], ["N", 0.0, 0.0, 0.1685], ["N", 0.1667, 0.3333, 0.1685], ["N", 0.3333, 0.6667, 0.1685], ["N", 0.3333, 0.1667, 0.1685], ["N", 0.5, 0.5, 0.1685], ["N", 0.6667, 0.8333, 0.1685], ["N", 0.5, 0.0, 0.1685], ["N", 0.6667, 0.3333, 0.1685], ["N", 0.8333, 0.6667, 0.1685], ["N", 0.8333, 0.1667, 0.1685], ["Ga", 0.0, 0.5, 0.2076], ["Ga", 0.1667, 0.8333, 0.2076], ["Ga", 0.0, 0.0, 0.2076], ["Ga", 0.1667, 0.3333, 0.2076], ["Ga", 0.3333, 0.6667, 0.2076], ["Ga", 0.3333, 0.1667, 0.2076], ["Ga", 0.5, 0.5, 0.2076], ["Ga", 0.6667, 0.8333, 0.2076], ["Ga", 0.5, 0.0, 0.2076], ["Ga", 0.6667, 0.3333, 0.2076], ["Ga", 0.8333, 0.6667, 0.2076], ["Ga", 0.8333, 0.1667, 0.2076], ["N", 0.1667, 0.6667, 0.2204], ["N", 0.3333, 1.0, 0.2204], ["N", 0.1667, 0.1667, 0.2204], ["N", 0.3333, 0.5, 0.2204], ["N", 0.5, 0.8333, 0.2204], ["N", 0.5, 0.3333, 0.2204], ["N", 0.6667, 0.6667, 0.2204], ["N", 0.8333, 1.0, 0.2204], ["N", 0.6667, 0.1667, 0.2204], ["N", 0.8333, 0.5, 0.2204], ["N", 0.0, 0.8333, 0.2204], ["N", 1.0, 0.3333, 0.2204], ["H", 0.3333, 1.0, 0.2408], ["H", 0.1667, 0.1667, 0.2408], ["H", 0.3333, 0.5, 0.2408], ["H", 0.5, 0.8333, 0.2408], ["H", 0.6667, 0.6667, 0.2408], ["H", 0.6667, 0.1667, 0.2408], ["H", 0.8333, 0.5, 0.2408], ["H", 0.0, 0.8333, 0.2408], ["H", 1.0, 0.3333, 0.2408], ["O", 0.8202, 0.1859, 0.5974], ["Ti", 0.5862, 0.8556, 0.7999], ["O", 0.4573, 0.7494, 0.6553], ["Ca", 0.1183, 0.6416, 0.6259], ["O", 0.5562, 0.5902, 0.9058], ["O", 0.1276, 0.7947, 0.8595], ["Ti", 0.8269, 0.3485, 0.6152], ["Ca", 0.9246, 0.3672, 0.9464], ["O", 0.789, 0.2652, 0.6469], ["Ca", 0.1471, 0.9816, 0.6236], ["Ti", 0.9582, 0.7292, 0.7191], ["O", 0.8626, 0.6728, 0.9646], ["Ca", 0.3622, 0.5238, 0.9356], ["Ca", 0.0062, 0.4702, 0.7213], ["O", 0.6787, 0.8381, 0.9632], ["Ti", 0.5908, 0.8914, 0.6754], ["O", 0.123, 0.976, 0.9006], ["Ca", 0.0252, 0.8434, 0.9421], ["Ti", 0.3774, 0.2661, 0.8182], ["Ca", 0.6518, 0.2549, 0.6805], ["O", 0.3434, 0.1483, 0.6017], ["O", 0.8756, 0.5463, 0.6342], ["O", 0.2586, 0.1047, 0.8376], ["Ca", 0.0828, 0.4099, 0.7998], ["O", 0.2933, 0.363, 0.8041], ["Ca", 0.7362, 0.3641, 0.8816], ["O", 0.1889, 0.8268, 0.9645], ["O", 0.518, 0.3903, 0.8389], ["O", 0.8818, 0.7813, 0.7506], ["Ti", 0.3498, 0.8516, 0.9487], ["O", 0.6704, 0.3288, 0.5983], ["Ca", 0.0523, 0.342, 0.8783], ["O", 0.344, 0.689, 0.9611], ["Ca", 0.2724, 0.7562, 0.7522], ["O", 0.8051, 0.7179, 0.7011], ["O", 0.36, 0.4222, 0.6451], ["O", 0.1189, 0.4375, 0.6501], ["O", 0.17, 0.8774, 0.7728], ["O", 0.8055, 0.2627, 0.7078], ["O", 0.9893, 0.4693, 0.5962], ["O", 0.364, 0.9123, 0.9156], ["O", 0.2322, 0.6665, 0.7104], ["O", 0.99, 0.0082, 0.9635], ["O", 0.1474, 0.3547, 0.9604], ["O", 0.72, 0.9534, 0.8254], ["Ti", 0.9632, 0.7218, 0.7785], ["Ca", 0.6574, 0.7089, 0.7338], ["Ca", 0.3386, 0.0384, 0.8822], ["O", 0.9417, 0.596, 0.6924], ["Ti", 0.8237, 0.9986, 0.951], ["O", 0.4933, 0.9998, 0.9652], ["Ca", 0.4345, 0.3987, 0.882], ["O", 0.1059, 0.8972, 0.7092], ["Ca", 0.5084, 0.355, 0.6248], ["O", 0.522, 0.0117, 0.6735], ["O", 0.1823, 0.3381, 0.5983], ["O", 0.8426, 0.5444, 0.8489], ["O", 0.8846, 0.855, 0.8611], ["O", 0.066, 0.1471, 0.6479], ["O", 0.9077, 0.371, 0.9045], ["O", 0.9706, 0.2098, 0.8365], ["Ca", 0.7205, 0.7977, 0.8948], ["Ca", 0.5558, 0.0976, 0.7758], ["O", 0.5891, 0.8345, 0.7088], ["O", 0.9999, 0.6362, 0.7477], ["Ca", 0.6855, 0.5458, 0.9386], ["O", 0.7723, 0.9916, 0.6649], ["O", 0.6755, 0.9241, 0.7684], ["O", 0.8007, 0.5822, 0.7924], ["O", 0.7004, 0.2091, 0.8504], ["Ca", 0.6987, 0.3772, 0.8152], ["Ti", 0.1797, 0.3288, 0.6343], ["Ca", 0.9379, 0.2395, 0.675], ["O", 0.1421, 0.1575, 0.7555], ["Ca", 0.4271, 0.9125, 0.6276], ["O", 0.4986, 0.4906, 0.9626], ["O", 0.8451, 0.9991, 0.9166], ["O", 0.3146, 0.1553, 0.9609], ["Ti", 0.7865, 0.149, 0.8288], ["O", 0.4529, 0.9047, 0.8022], ["O", 0.5508, 0.6745, 0.8049], ["Ca", 0.4737, 0.6389, 0.6189], ["O", 0.7034, 0.3522, 0.961], ["O", 0.469, 0.2179, 0.7947], ["Ti", 0.8225, 0.6018, 0.6656], ["O", 0.5049, 0.2519, 0.8986], ["O", 0.8256, 0.1547, 0.9646], ["Ca", 0.76, 0.6957, 0.8246], ["O", 0.0089, 0.3226, 0.7576], ["Ca", 0.6956, 0.0529, 0.7274], ["Ca", 0.8446, 0.7133, 0.608], ["Ti", 0.0026, 0.8242, 0.8815], ["O", 0.774, 0.2287, 0.7984], ["O", 0.6481, 0.4511, 0.6655], ["O", 0.2803, 0.589, 0.7794], ["Ti", 0.0618, 0.2333, 0.7348], ["O", 0.3352, 0.7139, 0.5994], ["O", 0.0891, 0.497, 0.8456], ["O", 0.0863, 0.785, 0.5965], ["Ca", 0.2431, 0.9024, 0.8134], ["O", 0.9097, 0.0649, 0.7231], ["O", 0.4432, 0.0112, 0.7383], ["Ti", 0.402, 0.5308, 0.7837], ["O", 0.9695, 0.9577, 0.5968], ["O", 0.8826, 0.7137, 0.9067], ["O", 0.2337, 0.35, 0.9018], ["Ca", 0.5066, 0.1829, 0.9408], ["O", 0.0669, 0.6653, 0.8074], ["O", 0.474, 0.5283, 0.753], ["O", 0.8702, 0.7763, 0.6494], ["O", 0.571, 0.5312, 0.5969], ["O", 0.2368, 0.8628, 0.6466], ["O", 0.9517, 0.8662, 0.8027], ["Ca", 0.9189, 0.9804, 0.7671], ["Ca", 0.2568, 0.0487, 0.744], ["Ca", 0.1648, 0.1872, 0.9347], ["O", 0.129, 0.3463, 0.7056], ["Ca", 0.2856, 0.8645, 0.6896], ["O", 0.6608, 0.8341, 0.5998], ["Ca", 0.2944, 0.5439, 0.6837], ["Ca", 0.8431, 0.0231, 0.6209], ["Ti", 0.0288, 0.6164, 0.8418], ["Ca", 0.021, 0.0354, 0.8337], ["Ca", 0.9304, 0.9409, 0.6831]]}, "structure_after_r2scan": {"lattice_angstrom": [[9.567, 5.524, 0.0], [-9.567, 5.524, 0.0], [0.0, 0.0, 50.041]], "sites_fractional": [["Ga", 0.0041, 0.4971, 0.5604], ["Ga", 0.1559, 0.8222, 0.5626], ["Ga", 0.9981, 0.9965, 0.562], ["Ga", 0.1704, 0.3338, 0.5618], ["Ga", 0.3332, 0.6707, 0.5643], ["Ga", 0.3334, 0.1647, 0.5648], ["Ga", 0.5103, 0.5039, 0.5626], ["Ga", 0.6691, 0.8396, 0.5638], ["Ga", 0.4987, 0.9994, 0.5538], ["Ga", 0.6645, 0.3324, 0.5618], ["Ga", 0.8333, 0.6668, 0.5498], ["Ga", 0.8369, 0.1707, 0.561], ["N", 0.168, 0.6648, 0.5481], ["N", 0.3272, 0.9945, 0.5492], ["N", 0.1682, 0.1639, 0.5493], ["N", 0.3404, 0.5054, 0.55], ["N", 0.5009, 0.8328, 0.5482], ["N", 0.499, 0.3314, 0.549], ["N", 0.6682, 0.6737, 0.547], ["N", 0.8336, 0.0022, 0.5485], ["N", 0.6667, 0.1683, 0.5476], ["N", 0.8332, 0.4969, 0.5476], ["N", 0.0013, 0.8347, 0.5459], ["N", 0.0043, 0.3323, 0.5471], ["Ga", 0.1678, 0.6668, 0.5095], ["Ga", 0.3303, 0.9998, 0.5092], ["Ga", 0.1671, 0.1667, 0.5102], ["Ga", 0.3339, 0.501, 0.5104], ["Ga", 0.4998, 0.8308, 0.5089], ["Ga", 0.4989, 0.3327, 0.5099], ["Ga", 0.6631, 0.6676, 0.5081], ["Ga", 0.8334, 1.0, 0.5098], ["Ga", 0.6685, 0.1682, 0.5083], ["Ga", 0.8336, 0.4964, 0.508], ["Ga", 0.0035, 0.8372, 0.5075], ["Ga", 0.0014, 0.3327, 0.5089], ["N", 0.0, 0.5, 0.496], ["N", 0.1667, 0.8333, 0.496], ["N", 0.0, 0.0, 0.496], ["N", 0.1667, 0.3333, 0.496], ["N", 0.3333, 0.6667, 0.496], ["N", 0.3333, 0.1667, 0.496], ["N", 0.5, 0.5, 0.496], ["N", 0.6667, 0.8333, 0.496], ["N", 0.5, 0.0, 0.496], ["N", 0.6667, 0.3333, 0.496], ["N", 0.8333, 0.6667, 0.496], ["N", 0.8333, 0.1667, 0.496], ["Ga", 0.0, 0.5, 0.4569], ["Ga", 0.1667, 0.8333, 0.4569], ["Ga", 0.0, 0.0, 0.4569], ["Ga", 0.1667, 0.3333, 0.4569], ["Ga", 0.3333, 0.6667, 0.4569], ["Ga", 0.3333, 0.1667, 0.4569], ["Ga", 0.5, 0.5, 0.4569], ["Ga", 0.6667, 0.8333, 0.4569], ["Ga", 0.5, 0.0, 0.4569], ["Ga", 0.6667, 0.3333, 0.4569], ["Ga", 0.8333, 0.6667, 0.4569], ["Ga", 0.8333, 0.1667, 0.4569], ["N", 0.1667, 0.6667, 0.4441], ["N", 0.3333, 1.0, 0.4441], ["N", 0.1667, 0.1667, 0.4441], ["N", 0.3333, 0.5, 0.4441], ["N", 0.5, 0.8333, 0.4441], ["N", 0.5, 0.3333, 0.4441], ["N", 0.6667, 0.6667, 0.4441], ["N", 0.8333, 1.0, 0.4441], ["N", 0.6667, 0.1667, 0.4441], ["N", 0.8333, 0.5, 0.4441], ["N", 0.0, 0.8333, 0.4441], ["N", 1.0, 0.3333, 0.4441], ["Ga", 0.1667, 0.6667, 0.405], ["Ga", 0.3333, 1.0, 0.405], ["Ga", 0.1667, 0.1667, 0.405], ["Ga", 0.3333, 0.5, 0.405], ["Ga", 0.5, 0.8333, 0.405], ["Ga", 0.5, 0.3333, 0.405], ["Ga", 0.6667, 0.6667, 0.405], ["Ga", 0.8333, 1.0, 0.405], ["Ga", 0.6667, 0.1667, 0.405], ["Ga", 0.8333, 0.5, 0.405], ["Ga", 0.0, 0.8333, 0.405], ["Ga", 1.0, 0.3333, 0.405], ["N", 0.0, 0.5, 0.3922], ["N", 0.1667, 0.8333, 0.3922], ["N", 0.0, 0.0, 0.3922], ["N", 0.1667, 0.3333, 0.3922], ["N", 0.3333, 0.6667, 0.3922], ["N", 0.3333, 0.1667, 0.3922], ["N", 0.5, 0.5, 0.3922], ["N", 0.6667, 0.8333, 0.3922], ["N", 0.5, 0.0, 0.3922], ["N", 0.6667, 0.3333, 0.3922], ["N", 0.8333, 0.6667, 0.3922], ["N", 0.8333, 0.1667, 0.3922], ["Ga", 0.0, 0.5, 0.3531], ["Ga", 0.1667, 0.8333, 0.3531], ["Ga", 0.0, 0.0, 0.3531], ["Ga", 0.1667, 0.3333, 0.3531], ["Ga", 0.3333, 0.6667, 0.3531], ["Ga", 0.3333, 0.1667, 0.3531], ["Ga", 0.5, 0.5, 0.3531], ["Ga", 0.6667, 0.8333, 0.3531], ["Ga", 0.5, 0.0, 0.3531], ["Ga", 0.6667, 0.3333, 0.3531], ["Ga", 0.8333, 0.6667, 0.3531], ["Ga", 0.8333, 0.1667, 0.3531], ["N", 0.1667, 0.6667, 0.3403], ["N", 0.3333, 1.0, 0.3403], ["N", 0.1667, 0.1667, 0.3403], ["N", 0.3333, 0.5, 0.3403], ["N", 0.5, 0.8333, 0.3403], ["N", 0.5, 0.3333, 0.3403], ["N", 0.6667, 0.6667, 0.3403], ["N", 0.8333, 1.0, 0.3403], ["N", 0.6667, 0.1667, 0.3403], ["N", 0.8333, 0.5, 0.3403], ["N", 0.0, 0.8333, 0.3403], ["N", 1.0, 0.3333, 0.3403], ["H", 0.3333, 1.0, 0.3199], ["H", 0.1667, 0.1667, 0.3199], ["H", 0.3333, 0.5, 0.3199], ["H", 0.5, 0.8333, 0.3199], ["H", 0.6667, 0.6667, 0.3199], ["H", 0.6667, 0.1667, 0.3199], ["H", 0.8333, 0.5, 0.3199], ["H", 0.0, 0.8333, 0.3199], ["H", 1.0, 0.3333, 0.3199], ["Ga", 0.9993, 0.5022, 0.0086], ["Ga", 0.1666, 0.8357, 0.0006], ["Ga", 0.0004, 0.0018, 0.0002], ["Ga", 0.165, 0.3378, 0.9968], ["Ga", 0.3348, 0.6654, 0.9988], ["Ga", 0.3317, 0.1672, 0.9968], ["Ga", 0.4973, 0.4962, 0.9984], ["Ga", 0.6624, 0.8271, 0.0003], ["Ga", 0.4988, 0.0001, 0.0019], ["Ga", 0.6675, 0.3345, 0.9973], ["Ga", 0.8332, 0.6683, 0.9992], ["Ga", 0.8275, 0.1622, 0.001], ["N", 0.1692, 0.6685, 0.013], ["N", 0.3315, 0.0017, 0.0131], ["N", 0.1661, 0.1712, 0.0114], ["N", 0.3307, 0.4997, 0.0121], ["N", 0.4983, 0.8313, 0.013], ["N", 0.5003, 0.3304, 0.0117], ["N", 0.6649, 0.6634, 0.0128], ["N", 0.8313, 0.9975, 0.013], ["N", 0.6655, 0.1683, 0.0128], ["N", 0.8308, 0.5, 0.0133], ["N", 0.0009, 0.8357, 0.0127], ["N", 0.9964, 0.3317, 0.0126], ["Ga", 0.17, 0.6695, 0.0527], ["Ga", 0.3332, 0.0017, 0.0517], ["Ga", 0.1677, 0.1678, 0.0507], ["Ga", 0.3333, 0.4997, 0.051], ["Ga", 0.5001, 0.8329, 0.0518], ["Ga", 0.4996, 0.3325, 0.0506], ["Ga", 0.6658, 0.6657, 0.0514], ["Ga", 0.833, 0.9989, 0.0519], ["Ga", 0.6663, 0.1677, 0.0517], ["Ga", 0.8297, 0.4996, 0.0525], ["Ga", 0.9999, 0.8338, 0.0517], ["Ga", 0.0004, 0.3307, 0.0524], ["N", 0.0, 0.5, 0.0647], ["N", 0.1667, 0.8333, 0.0647], ["N", 0.0, 0.0, 0.0647], ["N", 0.1667, 0.3333, 0.0647], ["N", 0.3333, 0.6667, 0.0647], ["N", 0.3333, 0.1667, 0.0647], ["N", 0.5, 0.5, 0.0647], ["N", 0.6667, 0.8333, 0.0647], ["N", 0.5, 0.0, 0.0647], ["N", 0.6667, 0.3333, 0.0647], ["N", 0.8333, 0.6667, 0.0647], ["N", 0.8333, 0.1667, 0.0647], ["Ga", 0.0, 0.5, 0.1038], ["Ga", 0.1667, 0.8333, 0.1038], ["Ga", 0.0, 0.0, 0.1038], ["Ga", 0.1667, 0.3333, 0.1038], ["Ga", 0.3333, 0.6667, 0.1038], ["Ga", 0.3333, 0.1667, 0.1038], ["Ga", 0.5, 0.5, 0.1038], ["Ga", 0.6667, 0.8333, 0.1038], ["Ga", 0.5, 0.0, 0.1038], ["Ga", 0.6667, 0.3333, 0.1038], ["Ga", 0.8333, 0.6667, 0.1038], ["Ga", 0.8333, 0.1667, 0.1038], ["N", 0.1667, 0.6667, 0.1166], ["N", 0.3333, 1.0, 0.1166], ["N", 0.1667, 0.1667, 0.1166], ["N", 0.3333, 0.5, 0.1166], ["N", 0.5, 0.8333, 0.1166], ["N", 0.5, 0.3333, 0.1166], ["N", 0.6667, 0.6667, 0.1166], ["N", 0.8333, 1.0, 0.1166], ["N", 0.6667, 0.1667, 0.1166], ["N", 0.8333, 0.5, 0.1166], ["N", 0.0, 0.8333, 0.1166], ["N", 1.0, 0.3333, 0.1166], ["Ga", 0.1667, 0.6667, 0.1557], ["Ga", 0.3333, 1.0, 0.1557], ["Ga", 0.1667, 0.1667, 0.1557], ["Ga", 0.3333, 0.5, 0.1557], ["Ga", 0.5, 0.8333, 0.1557], ["Ga", 0.5, 0.3333, 0.1557], ["Ga", 0.6667, 0.6667, 0.1557], ["Ga", 0.8333, 1.0, 0.1557], ["Ga", 0.6667, 0.1667, 0.1557], ["Ga", 0.8333, 0.5, 0.1557], ["Ga", 0.0, 0.8333, 0.1557], ["Ga", 1.0, 0.3333, 0.1557], ["N", 0.0, 0.5, 0.1685], ["N", 0.1667, 0.8333, 0.1685], ["N", 0.0, 0.0, 0.1685], ["N", 0.1667, 0.3333, 0.1685], ["N", 0.3333, 0.6667, 0.1685], ["N", 0.3333, 0.1667, 0.1685], ["N", 0.5, 0.5, 0.1685], ["N", 0.6667, 0.8333, 0.1685], ["N", 0.5, 0.0, 0.1685], ["N", 0.6667, 0.3333, 0.1685], ["N", 0.8333, 0.6667, 0.1685], ["N", 0.8333, 0.1667, 0.1685], ["Ga", 0.0, 0.5, 0.2076], ["Ga", 0.1667, 0.8333, 0.2076], ["Ga", 0.0, 0.0, 0.2076], ["Ga", 0.1667, 0.3333, 0.2076], ["Ga", 0.3333, 0.6667, 0.2076], ["Ga", 0.3333, 0.1667, 0.2076], ["Ga", 0.5, 0.5, 0.2076], ["Ga", 0.6667, 0.8333, 0.2076], ["Ga", 0.5, 0.0, 0.2076], ["Ga", 0.6667, 0.3333, 0.2076], ["Ga", 0.8333, 0.6667, 0.2076], ["Ga", 0.8333, 0.1667, 0.2076], ["N", 0.1667, 0.6667, 0.2204], ["N", 0.3333, 1.0, 0.2204], ["N", 0.1667, 0.1667, 0.2204], ["N", 0.3333, 0.5, 0.2204], ["N", 0.5, 0.8333, 0.2204], ["N", 0.5, 0.3333, 0.2204], ["N", 0.6667, 0.6667, 0.2204], ["N", 0.8333, 1.0, 0.2204], ["N", 0.6667, 0.1667, 0.2204], ["N", 0.8333, 0.5, 0.2204], ["N", 0.0, 0.8333, 0.2204], ["N", 1.0, 0.3333, 0.2204], ["H", 0.3333, 1.0, 0.2408], ["H", 0.1667, 0.1667, 0.2408], ["H", 0.3333, 0.5, 0.2408], ["H", 0.5, 0.8333, 0.2408], ["H", 0.6667, 0.6667, 0.2408], ["H", 0.6667, 0.1667, 0.2408], ["H", 0.8333, 0.5, 0.2408], ["H", 0.0, 0.8333, 0.2408], ["H", 1.0, 0.3333, 0.2408], ["O", 0.828, 0.1859, 0.597], ["Ti", 0.5881, 0.847, 0.7988], ["O", 0.4785, 0.7487, 0.659], ["Ca", 0.1292, 0.6394, 0.6261], ["O", 0.5382, 0.5714, 0.9058], ["O", 0.1499, 0.7851, 0.8568], ["Ti", 0.8358, 0.3459, 0.6155], ["Ca", 0.9105, 0.3609, 0.9455], ["O", 0.8057, 0.2603, 0.6469], ["Ca", 0.1606, 0.9814, 0.6231], ["Ti", 0.9531, 0.7075, 0.7189], ["O", 0.8495, 0.6656, 0.9638], ["Ca", 0.3535, 0.5193, 0.9351], ["Ca", 0.0189, 0.4598, 0.7213], ["O", 0.6722, 0.834, 0.9633], ["Ti", 0.6095, 0.9004, 0.6784], ["O", 0.0891, 0.918, 0.8955], ["Ca", 0.0073, 0.8269, 0.9386], ["Ti", 0.3917, 0.2572, 0.8204], ["Ca", 0.6674, 0.2465, 0.681], ["O", 0.3483, 0.1503, 0.6008], ["O", 0.8839, 0.5396, 0.6349], ["O", 0.2687, 0.1018, 0.8403], ["Ca", 0.1078, 0.3825, 0.7995], ["O", 0.3166, 0.3591, 0.8056], ["Ca", 0.7314, 0.3612, 0.8788], ["O", 0.1765, 0.8249, 0.9636], ["O", 0.5432, 0.3809, 0.8396], ["O", 0.9009, 0.7803, 0.752], ["Ti", 0.3383, 0.8431, 0.9491], ["O", 0.6785, 0.3284, 0.5985], ["Ca", 0.0372, 0.3275, 0.8784], ["O", 0.3335, 0.6815, 0.9613], ["Ca", 0.2749, 0.741, 0.7526], ["O", 0.8013, 0.7021, 0.7026], ["O", 0.3707, 0.4218, 0.6443], ["O", 0.1295, 0.4335, 0.6502], ["O", 0.1726, 0.8694, 0.7725], ["O", 0.8234, 0.2522, 0.7078], ["O", 0.9955, 0.4705, 0.5961], ["O", 0.3567, 0.8988, 0.9158], ["O", 0.2409, 0.656, 0.7103], ["O", 0.9845, 0.9993, 0.9624], ["O", 0.1445, 0.3537, 0.9609], ["O", 0.6805, 0.9431, 0.829], ["Ti", 0.9777, 0.7103, 0.7782], ["Ca", 0.6786, 0.7251, 0.7368], ["Ca", 0.3094, 0.0036, 0.8818], ["O", 0.9303, 0.5686, 0.6934], ["Ti", 0.8168, 0.99, 0.9503], ["O", 0.4847, 0.9909, 0.9652], ["Ca", 0.4227, 0.3789, 0.8821], ["O", 0.096, 0.869, 0.7061], ["Ca", 0.5132, 0.3498, 0.6244], ["O", 0.5343, 0.0121, 0.672], ["O", 0.1851, 0.3344, 0.5977], ["O", 0.8834, 0.5748, 0.8537], ["O", 0.8593, 0.8158, 0.8607], ["O", 0.0793, 0.1456, 0.647], ["O", 0.8964, 0.3616, 0.9037], ["O", 0.9725, 0.1718, 0.8248], ["Ca", 0.7049, 0.7766, 0.8942], ["Ca", 0.5226, 0.0736, 0.7694], ["O", 0.6239, 0.8667, 0.713], ["O", 0.0072, 0.6222, 0.7478], ["Ca", 0.6701, 0.5284, 0.9387], ["O", 0.7859, 0.9893, 0.6651], ["O", 0.7099, 0.9082, 0.7711], ["O", 0.8166, 0.5674, 0.7934], ["O", 0.7651, 0.247, 0.845], ["Ca", 0.7032, 0.3533, 0.8106], ["Ti", 0.1902, 0.327, 0.6336], ["Ca", 0.9554, 0.2329, 0.6749], ["O", 0.1754, 0.165, 0.7573], ["Ca", 0.4445, 0.9063, 0.6292], ["O", 0.4884, 0.4888, 0.9628], ["O", 0.8282, 0.9807, 0.9156], ["O", 0.3189, 0.156, 0.9606], ["Ti", 0.7902, 0.1346, 0.823], ["O", 0.4414, 0.8745, 0.7926], ["O", 0.5544, 0.668, 0.8055], ["Ca", 0.49, 0.6425, 0.6207], ["O", 0.6942, 0.3428, 0.9607], ["O", 0.4693, 0.195, 0.7969], ["Ti", 0.8194, 0.5844, 0.666], ["O", 0.4987, 0.2359, 0.8971], ["O", 0.8241, 0.1495, 0.9638], ["Ca", 0.7612, 0.6754, 0.8236], ["O", 1.0, 0.2845, 0.7577], ["Ca", 0.7638, 0.0771, 0.7344], ["Ca", 0.8579, 0.7051, 0.6089], ["Ti", 0.9648, 0.7551, 0.8777], ["O", 0.7383, 0.1794, 0.792], ["O", 0.6481, 0.4326, 0.6648], ["O", 0.2863, 0.5595, 0.7756], ["Ti", 0.0884, 0.2277, 0.7353], ["O", 0.341, 0.7048, 0.6003], ["O", 0.1011, 0.4781, 0.844], ["O", 0.0937, 0.7831, 0.5966], ["Ca", 0.2492, 0.899, 0.8126], ["O", 0.9484, 0.0575, 0.7227], ["O", 0.407, 0.9839, 0.7329], ["Ti", 0.4195, 0.521, 0.7831], ["O", 0.9713, 0.9506, 0.5971], ["O", 0.8524, 0.6707, 0.9058], ["O", 0.2182, 0.3303, 0.9016], ["Ca", 0.5028, 0.1688, 0.939], ["O", 0.0888, 0.6575, 0.8055], ["O", 0.5085, 0.5271, 0.7543], ["O", 0.8599, 0.7564, 0.6503], ["O", 0.5792, 0.5325, 0.5967], ["O", 0.2498, 0.8608, 0.6463], ["O", 0.969, 0.855, 0.8062], ["Ca", 0.9543, 0.9828, 0.7725], ["Ca", 0.2296, 0.0168, 0.7392], ["Ca", 0.1633, 0.1891, 0.9375], ["O", 0.1476, 0.3452, 0.7066], ["Ca", 0.3008, 0.8605, 0.6906], ["O", 0.6578, 0.8441, 0.6], ["Ca", 0.3073, 0.5385, 0.6833], ["Ca", 0.8493, 0.024, 0.6209], ["Ti", 0.0559, 0.6111, 0.84], ["Ca", 0.0283, 0.0108, 0.8396], ["Ca", 0.9326, 0.9226, 0.683]]}, "definitions": "The barrier for holes is the channel's valence edge less the insulator's, and that for electrons is the insulator's conduction edge less the channel's. By our own rule, the glass's valence edge passes over one filled level for every 20 anions, which in oxides usually puts it 0.2 to 0.7 eV under the highest, and with nitrogen can put it further. Its conduction edge passes over up to as many empty levels that are spread over fewer than ten atoms.", "run_times": ["r²SCAN and HSE06 on the channel's crystal (4 atoms): 11 s on 16 vCPUs (Intel Xeon).", "melt, quench and vibrations of the glass with PET-MAD, 6 runs (108 atoms): 2,183 to 3,921 s each on 4 vCPUs (AMD EPYC).", "r²SCAN relaxation of the glass in the DFT code, 6 runs (108 atoms): 169 to 1,045 s each on 16 vCPUs (Intel Xeon).", "levels of the glass in the DFT code, once with HSE06 and twice with dielectric-dependent PBE0, 6 runs (108 atoms): 362 to 1,057 s each on 16 vCPUs (AMD EPYC, Intel Xeon).", "melt and quench of the insulator on the channel with PET-MAD, 10 runs (292 atoms): 679 to 2,057 s each on 16 vCPUs (AMD EPYC, Intel Xeon).", "r²SCAN relaxation of the stack in the DFT code, 10 runs (382 atoms): 493 to 1,158 s each on 16 vCPUs (AMD EPYC, Intel Xeon)."]}